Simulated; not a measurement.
{"formula": "Ba2NdBiO6", "space_group": "C2/m", "property": "Bader charges", "method": {"name": "r²SCAN, with Bader's analysis of the density", "program": "our DFT code", "known_error": "In our tests on ten compounds of lanthanides with 4f in the core, our DFT code's charge on the lanthanide was 0.03 to 0.08 e higher than VASP's, and no other element's differed by more."}, "notes": ["A Bader charge is not an oxidation state: in a salt it's usually smaller, and in an alloy it also counts how the atoms share the space.", "Our own script averages the atoms' charges, and gives any maximum of the density on a bond between two like atoms of a non-metal or metalloid to those atoms.", "The values leave out spin–orbit coupling.", "The remaining notes are on the crystal's structure and ground state.", "Nd is calculated as trivalent, with its 4f electrons held in the core, so their moment and levels are left out. Its PAW file is pslibrary's, regenerated with an added f projector that was set by agreement with VASP.", "The gap in r²SCAN is usually too narrow, but the 4f levels that are left out, above all Pr's and Tb's, can really lie inside a wide gap, and make the real one narrower still.", "The ground state's values with spin–orbit coupling are our DFT code's without it, plus the changes that VASP finds in r²SCAN, since our DFT code can't add it with our PAW files that hold 4f electrons in the core."], "values": {"mean_charges_e": {"Ba": 1.59, "Nd": 2.18, "Bi": 2.59, "O": -1.32}, "mean_basin_volumes_Å3": {"Ba": 24.1, "Nd": 16.0, "Bi": 12.3, "O": 15.1}}, "structure": {"cell": {"a": 10.659, "b": 6.169, "c": 6.222, "beta": 125.24}, "sites": [["Ba", "4i", 0.2481, 0, 0.7413], ["Nd", "2a", 0, 0, 0], ["Bi", "2d", 0, 0.5, 0.5], ["O", "4i", 0.2638, 0, 0.1918], ["O", "8j", 0.0395, 0.2604, 0.3042]], "relaxed_in": "r²SCAN", "starting_structure": "a calculated one from the Materials Project"}, "ground_state": {"method": "r²SCAN", "program": "our DFT code", "energy_above_hull_meV_per_atom": 0, "magnetic_order_without_4f_moments": "none"}, "run_times": {"this_property": ["Our DFT code, r²SCAN single point with Bader charges (10 atoms, 6×6×6 k-mesh): 21 s on 4 vCPUs (AMD EPYC)."]}}